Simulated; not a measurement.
{"formula": "BeSiAsP", "space_group": "I2_12_12_1", "property": "point defect", "of": {"defect": "Si on Be's site"}, "method": {"name": "r²SCAN supercell at one k-point, searched from several starting structures in PBEsol, corrected for its size, and set against HSE06's band edges", "program": "VASP 6.6.1, with our DFT code for the band edges and the permittivity, and pydefect 0.10.1 for the correction"}, "notes": ["Charges from +2 to 0 were calculated, in a supercell of 48 atoms whose images lie 9.8 Å apart. There, at one mean-value k-point, away from Γ, VASP relaxed twelve defect structures with PBEsol, and then, with r²SCAN, the best at each charge that the defect held. A relaxation stops, often at its first step in the second functional, once it is predicted to gain under 4 meV more in the first or 8 meV in the second, and that gain is counted. One that runs out of steps may have up to 50 meV left. The size correction (after Kumagai and Oba) uses a static permittivity of 10.1 to 10.5 by axis.", "Only the nearest neighbours are listed, so longer bonds may be left out.", "The remaining notes are on the crystal's structure and ground state.", "The gap in r²SCAN is typically 20 to 30% too narrow, by our tests."], "caution": "Some of these results are doubtful; see the notes after them.", "structure": {"cell": {"a": 5.221, "b": 5.233, "c": 10.416}, "sites": [["Be", "4c", 0, 0.25, 0.119], ["Si", "4c", 0, 0.25, 0.6213], ["As", "4a", 0.7692, 0, 0.25], ["P", "4b", 0.25, 0.0107, 0]], "relaxed_in": "r²SCAN", "starting_structure": "a calculated one from the Open Quantum Materials Database"}, "values": {"host_band_gap_eV": 1.53, "stable_charges": [2, 1, 0], "further_charges_may_be_stable": true, "transition_levels": [{"charges": "+2/+1", "above_valence_band_eV": 1.35, "below_conduction_band_eV": 0.18, "kind": "shallow donor"}, {"charges": "+1/0", "above_valence_band_eV": 1.48, "below_conduction_band_eV": 0.05, "kind": "shallow donor"}], "formation_energy_with_fermi_level_at_valence_band_top_eV": {"+2": -0.59, "+1": 0.76, "0": 2.24}, "formation_energy_with_fermi_level_in_mid_gap_eV": 0.94, "growth_for_these_energies": {"favours_the_defect": "most", "chemical_potentials_from_elements_at_0_K_eV": {"Si": 0.0, "Be": -0.69}, "in_equilibrium_with": ["the phases into which the crystal would decompose, in its place", "solid BeSiAs₂ from the Materials Project", "solid SiAs (structure by analogy)"]}, "opposite_growth": {"chemical_potentials_from_elements_at_0_K_eV": {"Si": -0.47, "Be": -0.16}, "in_equilibrium_with": ["the phases into which the crystal would decompose, in its place", "solid BeSiAs₂ from the Materials Project", "solid BeSiP₂ from the Materials Project", "solid BeAs₂ (structure by analogy)", "solid Be₃P₂ (structure by analogy)"], "adds_to_formation_energy_eV": 1.0}}, "ground_state": {"method": "r²SCAN", "program": "our DFT code", "energy_above_hull_meV_per_atom": 8, "magnetic_order": "none"}, "notes_on_the_results": {"notes": ["Aligned by the mean electrostatic potential, HSE06's valence-band top lies 0.27 eV below r²SCAN's, and its conduction-band bottom 0.09 eV above r²SCAN's, whose gap is 1.17 eV with the supercell's settings. Unless it is said below, a deep level stays put while those edges move, so its depth changes by that edge's shift.", "The level (+2/+1) is shallow: no deeper state of its electron was found by a search that began in PBEsol, and a hydrogen-like model with a calculated band mass of 0.35 free-electron masses binds it by roughly 0.18 eV. The level (+1/0) is shallow: no deeper state of its electron was found by a search that began in PBEsol, and a hydrogen-like model with a calculated band mass of 0.35 free-electron masses binds it by roughly 0.046 eV.", "At a charge of +2, it has 2 P at 2.28 Å and 2 As at 2.34 Å, where Be had 2 P at 2.19 Å and 2 As at 2.24 Å.", "At a charge of 0 it or the atoms near it can rearrange, but the best such structure that was found misses being stable by 0.25 eV where it comes nearest: it has 2 P at 2.27 Å, 1 As at 2.33 Å and 1 Si at 2.73 Å, where Be had 2 P at 2.19 Å and 2 As at 2.24 Å (of which 1 As is now 3.19 Å away), and lies 1.0 Å off the site.", "These energies put the crystal 8 meV per atom above its competing phases of other formulas, which is within the functional's error, so it is taken as level with them, which narrows the chemical potentials' range or fixes them.", "No run was made at a negative charge, since the search stops where PBEsol shows no level of the defect's own for more electrons, so such a state isn't ruled out.", "With the Fermi level less than 0.30 eV above the valence-band top its energy is below zero, so it would form until it had pushed the Fermi level back.", "Another form of this crystal is 5 meV per atom lower, so this one may be unstable to a distortion that this supercell can't hold."], "on_the_method": {"known_error": "This sort of defect wasn't checked systematically, but donors' levels deeper than 0.1 eV were 0.4 eV from measured ones on average, and anion vacancies' 0.6 eV; formation energies were 0.5 eV off for Schottky and Frenkel pairs, nearly all in halides, and a like calculation of neutral oxygen vacancies was 0.8 eV off."}}, "run_times": {"this_property": ["Our DFT code, r²SCAN single point (8 atoms, 72 k-points): 6 s on 4 vCPUs (AMD EPYC).", "Our DFT code, HSE06 single point with band energies, 2 runs (8 atoms, 5×5×5 k-mesh): 47 s (bands at 2 k-points) and 49 s (bands at 1 k-point) on 16 vCPUs (AMD EPYC).", "Our DFT code, r²SCAN single point with band energies (8 atoms, 128 k-points, bands at 4 k-points): 9 s on 4 vCPUs (AMD EPYC).", "Our DFT code, r²SCAN DFPT Γ-point phonons, permittivity and Born charges with their ground state (8 atoms, 144 k-points, 9×9×9 k-mesh for the density and further k-points of its own for the field's response): 36 s on 16 vCPUs (AMD EPYC).", "pydefect, finite-size charge corrections, 8 runs: 2 s each on 4 vCPUs (AMD EPYC), summing to 16 s.", "Its runs, timed or not, include those on the perfect crystal, and any on an element, but not those behind its hull of competing phases."]}}